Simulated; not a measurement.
{"formula": "ZrS2", "space_group": "R-3m", "property": "electric field gradients and quadrupole couplings", "method": {"name": "r²SCAN+rVV10", "program": "dft", "known_error": "In our tests on 74 crystals, 83 quadrupole couplings of various elements lay typically 10% from the measured ones, and within 25% four times in five, though small ones can be far off."}, "notes": ["The gradients are for atoms at rest. Vzz is the tensor's principal value of largest size. A coupling is the size of eQVzz/h, for the isotope's tabulated quadrupole moment Q (Stone, IAEA, INDC(NDS)-0833, 2021). A site's number counts its element's sites in the structure's order.", "The remaining notes are on the crystal's structure and ground state.", "The gap in r²SCAN+rVV10 is typically 20 to 30% too narrow, by our tests."], "structure": {"cell": {"a": 3.676, "c": 35.553}, "sites": [["Zr", "6c", 0, 0, 0.0824], ["S", "6c", 0, 0, 0.2104], ["S", "6c", 0, 0, 0.3752]], "relaxed_in": "r²SCAN+rVV10", "starting_structure": "a calculated one from the Alexandria database"}, "values": {"sites": {"Zr": {"Vzz_1e21_V_per_m2": -0.47, "asymmetry": 0.0, "isotope": "91Zr", "quadrupole_coupling_size_MHz": 1.98, "highest_NQR_line_MHz": 0.595}, "S1": {"Vzz_1e21_V_per_m2": -0.22, "asymmetry": 0.0, "Vzz_axis": "along c", "isotope": "33S", "quadrupole_coupling_size_MHz": 0.369, "highest_NQR_line_MHz": 0.184}, "S2": {"Vzz_1e21_V_per_m2": -0.087, "asymmetry": 0.0, "Vzz_axis": "along c", "isotope": "33S", "quadrupole_coupling_size_MHz": 0.146, "highest_NQR_line_MHz": 0.073}}}, "ground_state": {"method": "r²SCAN+rVV10", "program": "dft", "energy_above_hull_meV_per_atom": 0, "magnetic_order": "none"}, "notes_on_the_results": {"notes": ["By Löwdin's projections, S1's p orbital along the axis of Vzz holds 1.56 electrons, and the two across it 1.54 each on average; S2's p orbital along the axis of Vzz holds 1.56 electrons, and the two across it 1.54 each on average. These counts move charge from anions to cations, so they compare only between sites with like neighbours, and to about 0.03 electron. In our tests an imbalance of under 0.2 electron followed the gradient poorly."]}, "run_times": {"this_property": ["r²SCAN+rVV10 single point with electric field gradients (6 atoms, 338 k-points): 8 s on 4 vCPUs (AMD EPYC).", "r²SCAN+rVV10 single point (6 atoms, 338 k-points): 7 s on 4 vCPUs (AMD EPYC).", "Together these used 60 vCPU-seconds."]}}